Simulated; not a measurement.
{"material": "amorphous SiO₂/largely crystalline HfO₂ with an oxide layer of 75% Ge and 25% Gd", "family": "dipole layers between amorphous silica and largely crystalline hafnia", "design": {"dopant": "Gd", "codopant": "Ge", "share": 75}, "added_cations_1e14_per_cm2": {"Gd": 1.81, "Ge": 5.44}, "method": "Learned potentials made this structure. NEP89 quenched the two films, and PET-MAD relaxed them, and then, with every mass set to 25 u, melted the middle of the stack at 5000 K, held it at 3200 K for 4.5 ps, cooled it to 1400 K in 9 ps and then to 100 K, and relaxed it. r²SCAN in VASP at 420 eV (PAW, Γ point, dipole correction) then relaxed it for up to 12 steps, towards 0.12 eV/Å. Atoms tagged 0 stayed where the potentials put them, and those tagged 2 moved as one body. A threshold shift is the vacuum step of a blank, which is the same stack with a layer of HfO₂, less this stack's. The learned potential is poor for open 4f shells, so it melted Y in place of Gd, and only the DFT relaxation tells the two apart. There Gd is trivalent, with its 4f electrons held in the core, so their levels are left out of the gap. Our DFT code has no PAW file of Eu, Gd or Yb with 4f in the core, so VASP calculated these cells. The undoped ones are our DFT code's.", "check_against_measurements": "This method missed its check: for six elements, differences between mean shifts were 0.32 V off, where 0.25 was allowed and predicting no change gives 0.44. That supports a large change's direction, and not its size. The other quantities are unchecked. Measured with Gd alone, in other stacks: about −0.35 V from a cap of unknown dose, though +0.11 V without the gate's silicon overlayer (Caraveo-Frescas et al., Applied Physics Letters, 2012). No measured shift was compared for Ge.", "limits": "There is no silicon channel, gate metal or fixed charge, and the layer was put at the interface by hand. The potentials have no explicit long-range electrostatics. PET-MAD's energies favour large dipoles more than r²SCAN's do, so it probably exaggerates differences between layers. The slab's free faces can set its gap. The melt's height is fixed by an assumed volume for each oxide, which the added thickness mostly repeats.", "note": "This is one small glass. Its step scatters from glass to glass by 0.6 to 1.2 V, depending on the layer, so only the mean of many is a prediction. A state's shares are of its weight inside VASP's PAW spheres, and another division would give other shares.", "zero_of_the_shifts": "The blank only adds HfO₂ to HfO₂, which should shift nothing, yet its vacuum step lies 0.26 ± 0.05 V from that of the stack with no layer, for an unknown cause. So the zero of these shifts is unsure by about that much, and those from the blank were mostly more negative than the measured ones. This layer's mean shift is negative from the blank and positive from the stack with no layer, so the calculation doesn't show which way it moves a threshold.", "threshold_shift_of_all_cells_V": {"mean": -0.176, "standard_error": 0.08, "cells": 125, "mean_from_the_stack_with_no_layer": 0.092}, "r2SCAN": {"vacuum_step_hafnia_less_silica_eV": -1.675, "slab_gap_eV": 3.837, "highest_filled_state_shares": {"O": 0.88, "Si": 0.0, "Hf": 0.07, "Ge": 0.0, "Gd": 0.05}, "lowest_empty_state_shares": {"O": 0.46, "Si": 0.01, "Hf": 0.1, "Ge": 0.38, "Gd": 0.04}, "threshold_shift_V": 0.53, "largest_force_left_eV_per_angstrom": 0.067, "dopants": {"Gd": {"effective_coordination_number": 4.25, "oxygen_bond_angstrom": 2.268, "share_of_its_oxygens_on_Si": 0.3, "share_of_its_oxygens_on_Hf": 0.7}, "Ge": {"effective_coordination_number": 4.23, "oxygen_bond_angstrom": 1.796, "share_of_its_oxygens_on_Si": 0.28, "share_of_its_oxygens_on_Hf": 0.33}}, "Si_O_Si_bridges": 44, "oxygens_on_one_Si": 8, "O_O_bonds": 0}, "structure_from_the_learned_potentials": {"cell_angstrom": [10.5, 10.5, 29.0], "elements": "O O O O O O O O O Si O O Si Si O Si Si Si O O O O O O O Si O O O O O Si O O O O O O O O O O Si Si Si O Si O O O Si O O O Si Si O O Si Si Si O Si O Si Si O O Si O Si Si O Hf O O Hf Hf Hf O O Hf Hf O O O O Hf O O O O Hf Hf Hf Hf Hf O O O O Hf Hf O O O Hf O Hf O O O Hf Hf O O Hf O O Hf O Hf O O O Hf Hf O O O O O O Hf O O O O O O O O O O O O Ge O O O O O Gd Ge Ge O O O O O Ge O Gd O Ge O Ge", "tags": "01101110110101000101001000100111001000011100110111111101000100000100111121112212122111121122111111222112222212221121222222121221111122122212111111111111111111111111111", "positions_angstrom": [[2.528, 2.356, 7.681], [2.626, 8.473, 10.604], [9.066, 10.179, 10.76], [9.384, 2.866, 5.408], [2.611, 2.189, 12.183], [0.514, 3.87, 11.597], [9.614, 9.632, 13.343], [5.701, 1.542, 8.066], [4.275, 1.86, 10.226], [1.502, 7.604, 9.852], [9.777, 0.232, 5.677], [1.23, 6.169, 10.609], [1.121, 2.605, 8.455], [9.336, 0.292, 12.247], [4.651, 5.591, 5.138], [5.046, 5.304, 8.292], [5.757, 1.38, 6.453], [9.152, 9.05, 9.606], [10.267, 6.33, 7.493], [7.979, 1.147, 12.596], [6.161, 8.542, 7.795], [0.676, 4.146, 8.298], [8.852, 5.202, 14.607], [8.3, 8.687, 6.126], [2.06, 7.514, 8.279], [2.782, 2.344, 6.062], [3.881, 10.359, 11.938], [6.246, 7.569, 5.352], [6.214, 5.723, 7.26], [7.776, 8.115, 9.689], [0.012, 8.225, 9.915], [10.428, 5.282, 11.055], [2.756, 3.814, 5.374], [6.211, 10.37, 5.979], [6.861, 2.217, 10.405], [10.495, 1.789, 7.613], [9.468, 9.701, 8.132], [2.093, 6.323, 5.969], [4.251, 1.66, 5.84], [5.285, 9.011, 10.206], [1.222, 2.032, 9.937], [6.611, 6.323, 13.043], [6.706, 8.83, 6.298], [8.045, 3.649, 5.994], [4.053, 8.891, 11.265], [5.412, 1.946, 12.569], [3.29, 5.213, 5.957], [5.748, 8.454, 14.402], [0.093, 1.331, 12.209], [5.272, 6.585, 9.335], [4.036, 1.467, 11.782], [5.424, 3.981, 9.128], [4.46, 7.718, 12.283], [9.458, 5.92, 12.208], [1.117, 7.121, 7.007], [6.946, 2.27, 12.036], [1.428, 1.684, 5.413], [7.371, 4.934, 5.166], [9.78, 4.975, 8.26], [1.121, 2.362, 11.519], [6.162, 5.963, 5.655], [6.855, 2.518, 6.018], [9.676, 9.382, 6.561], [8.59, 4.231, 7.434], [10.389, 1.69, 5.981], [6.159, 7.995, 9.294], [3.717, 4.89, 7.487], [0.492, 8.458, 6.316], [5.266, 7.133, 13.555], [9.379, 5.16, 9.801], [5.572, 2.4, 9.423], [5.948, 8.369, 15.999], [3.529, 9.11, 23.862], [3.464, 4.245, 18.501], [3.491, 2.847, 20.052], [3.868, 2.52, 14.809], [1.78, 2.709, 23.432], [1.78, 7.958, 23.429], [0.063, 4.365, 18.466], [7.032, 6.669, 23.798], [5.324, 0.187, 18.294], [3.529, 5.294, 22.331], [5.28, 7.957, 23.43], [3.498, 0.274, 20.123], [0.018, 2.896, 20.056], [5.27, 5.363, 18.236], [7.085, 5.637, 20.27], [0.033, 0.044, 22.331], [3.768, 8.062, 19.593], [1.894, 5.733, 18.293], [0.028, 3.86, 23.855], [5.278, 9.424, 22.042], [1.728, 1.753, 19.779], [5.179, 1.654, 19.735], [5.344, 6.693, 19.747], [0.103, 9.61, 18.441], [6.942, 4.01, 17.931], [4.538, 8.179, 16.874], [0.031, 6.67, 23.798], [3.531, 1.42, 23.804], [1.78, 4.173, 22.04], [7.211, 9.756, 18.415], [3.459, 9.67, 18.255], [8.782, 9.428, 22.038], [1.782, 1.447, 21.85], [8.783, 6.699, 21.844], [8.78, 2.707, 23.425], [0.031, 9.111, 23.856], [8.8, 1.824, 19.722], [7.027, 3.858, 23.851], [5.276, 1.445, 21.844], [7.031, 1.418, 23.795], [8.709, 6.928, 19.748], [1.909, 7.098, 19.698], [5.28, 6.696, 21.846], [1.728, 0.384, 18.278], [5.278, 2.708, 23.425], [8.779, 4.176, 22.037], [8.785, 1.448, 21.842], [0.029, 5.293, 22.33], [1.782, 6.695, 21.846], [7.03, 0.042, 22.329], [0.036, 0.325, 20.182], [3.53, 3.861, 23.858], [0.068, 8.098, 19.857], [7.029, 5.293, 22.33], [3.53, 0.043, 22.335], [10.362, 5.573, 20.073], [7.07, 0.341, 20.186], [6.876, 8.086, 19.506], [3.549, 5.57, 20.208], [4.854, 2.762, 17.955], [1.783, 9.422, 22.038], [8.781, 7.96, 23.426], [8.87, 0.378, 18.268], [3.53, 6.668, 23.802], [0.03, 1.419, 23.802], [5.277, 4.174, 22.035], [1.831, 8.362, 17.958], [7.03, 9.109, 23.855], [6.916, 2.797, 19.596], [4.266, 6.341, 14.516], [8.342, 5.776, 18.053], [6.901, 7.101, 16.406], [6.831, 3.054, 16.304], [0.263, 9.911, 16.274], [0.06, 8.878, 14.668], [9.144, 7.911, 15.241], [8.916, 8.277, 17.964], [1.677, 3.17, 18.237], [3.386, 0.113, 16.351], [0.994, 7.164, 14.586], [5.289, 1.564, 16.089], [1.769, 0.318, 15.667], [0.066, 5.636, 14.859], [1.671, 9.696, 14.294], [6.654, 9.775, 16.434], [10.295, 5.788, 16.626], [8.928, 3.253, 18.161], [7.483, 3.733, 12.501], [8.009, 5.296, 13.05], [1.273, 4.434, 14.423], [2.89, 6.751, 16.039], [3.062, 4.551, 16.426], [8.671, 6.976, 16.666], [1.295, 2.003, 15.605], [2.44, 3.345, 15.273]]}, "structure_after_r2SCAN": {"cell_angstrom": [10.5, 10.5, 29.0], "elements": "O O O O O O O O O Si O O Si Si O Si Si Si O O O O O O O Si O O O O O Si O O O O O O O O O O Si Si Si O Si O O O Si O O O Si Si O O Si Si Si O Si O Si Si O O Si O Si Si O Hf O O Hf Hf Hf O O Hf Hf O O O O Hf O O O O Hf Hf Hf Hf Hf O O O O Hf Hf O O O Hf O Hf O O O Hf Hf O O Hf O O Hf O Hf O O O Hf Hf O O O O O O Hf O O O O O O O O O O O O Ge O O O O O Gd Ge Ge O O O O O Ge O Gd O Ge O Ge", "tags": "01101110110101000101001000100111001000011100110111111101000100000100111121112212122111121122111111222112222212221121222222121221111122122212111111111111111111111111111", "positions_angstrom": [[2.528, 2.356, 7.681], [2.604, 8.528, 10.588], [9.014, 10.22, 10.731], [9.384, 2.866, 5.408], [2.563, 2.19, 12.179], [0.515, 3.904, 11.617], [9.494, 9.682, 13.308], [5.701, 1.542, 8.066], [4.238, 1.875, 10.217], [1.494, 7.635, 9.848], [9.777, 0.232, 5.677], [1.223, 6.203, 10.617], [1.121, 2.605, 8.455], [9.258, 0.344, 12.214], [4.651, 5.591, 5.138], [5.046, 5.304, 8.292], [5.757, 1.38, 6.453], [9.136, 9.066, 9.606], [10.267, 6.33, 7.493], [7.916, 1.203, 12.588], [6.161, 8.542, 7.795], [0.676, 4.146, 8.298], [8.753, 5.243, 14.581], [8.3, 8.687, 6.126], [2.06, 7.514, 8.279], [2.782, 2.344, 6.062], [3.879, 10.382, 11.944], [6.246, 7.569, 5.352], [6.214, 5.723, 7.26], [7.772, 8.119, 9.687], [0.001, 8.252, 9.926], [10.425, 5.311, 11.063], [2.756, 3.814, 5.374], [6.211, 10.37, 5.979], [6.821, 2.218, 10.403], [10.495, 1.789, 7.613], [9.468, 9.701, 8.132], [2.093, 6.323, 5.969], [4.251, 1.66, 5.84], [5.273, 9.026, 10.194], [1.201, 2.045, 9.94], [6.579, 6.403, 13.021], [6.706, 8.83, 6.298], [8.045, 3.649, 5.994], [4.035, 8.924, 11.248], [5.351, 2.003, 12.572], [3.29, 5.213, 5.957], [5.642, 8.529, 14.385], [0.02, 1.374, 12.187], [5.278, 6.585, 9.337], [3.992, 1.491, 11.774], [5.414, 3.979, 9.119], [4.418, 7.74, 12.258], [9.432, 5.95, 12.2], [1.117, 7.121, 7.007], [6.882, 2.314, 12.027], [1.428, 1.684, 5.413], [7.371, 4.934, 5.166], [9.78, 4.975, 8.26], [1.081, 2.38, 11.517], [6.162, 5.963, 5.655], [6.855, 2.518, 6.018], [9.676, 9.382, 6.561], [8.59, 4.231, 7.434], [10.389, 1.69, 5.981], [6.155, 8.002, 9.296], [3.717, 4.89, 7.487], [0.492, 8.458, 6.316], [5.223, 7.184, 13.538], [9.384, 5.159, 9.805], [5.54, 2.4, 9.414], [5.767, 8.504, 15.994], [3.303, 9.369, 23.856], [3.264, 4.441, 18.545], [3.28, 3.053, 20.066], [3.708, 2.684, 14.784], [1.554, 2.968, 23.426], [1.554, 8.217, 23.424], [-0.147, 4.566, 18.502], [6.806, 6.928, 23.792], [5.113, 0.375, 18.299], [3.303, 5.553, 22.325], [5.054, 8.216, 23.424], [3.28, 0.495, 20.122], [-0.197, 3.116, 20.06], [5.054, 5.569, 18.277], [6.862, 5.87, 20.282], [-0.193, 0.303, 22.325], [3.566, 8.268, 19.565], [1.688, 5.927, 18.301], [-0.198, 4.118, 23.849], [5.052, 9.683, 22.036], [1.509, 1.973, 19.78], [4.973, 1.852, 19.735], [5.122, 6.918, 19.76], [-0.116, 9.829, 18.458], [6.73, 4.237, 17.981], [4.33, 8.343, 16.818], [-0.195, 6.929, 23.792], [3.305, 1.678, 23.798], [1.554, 4.432, 22.034], [6.986, 9.955, 18.425], [3.232, 9.883, 18.27], [8.556, 9.687, 22.032], [1.556, 1.706, 21.844], [8.557, 6.958, 21.838], [8.554, 2.966, 23.419], [-0.195, 9.37, 23.85], [8.584, 2.041, 19.723], [6.801, 4.117, 23.845], [5.05, 1.704, 21.838], [6.805, 1.677, 23.789], [8.498, 7.148, 19.761], [1.682, 7.304, 19.684], [5.054, 6.955, 21.84], [1.504, 0.603, 18.297], [5.052, 2.967, 23.419], [8.553, 4.435, 22.031], [8.559, 1.707, 21.836], [-0.197, 5.552, 22.324], [1.556, 6.954, 21.841], [6.804, 0.301, 22.323], [-0.189, 0.562, 20.188], [3.304, 4.12, 23.852], [-0.162, 8.322, 19.866], [6.803, 5.552, 22.324], [3.304, 0.302, 22.33], [10.158, 5.805, 20.087], [6.836, 0.555, 20.19], [6.657, 8.294, 19.5], [3.329, 5.802, 20.223], [4.672, 2.964, 17.998], [1.557, 9.681, 22.032], [8.555, 8.219, 23.42], [8.637, 0.582, 18.286], [3.304, 6.927, 23.796], [-0.196, 1.678, 23.796], [5.051, 4.434, 22.03], [1.603, 8.599, 18.028], [6.804, 9.368, 23.849], [6.704, 3.003, 19.626], [4.224, 6.371, 14.49], [8.156, 5.972, 18.11], [6.718, 7.24, 16.434], [6.636, 3.317, 16.339], [0.067, 10.088, 16.285], [-0.094, 9.022, 14.685], [8.988, 8.033, 15.254], [8.706, 8.488, 17.979], [1.468, 3.382, 18.262], [3.17, 0.312, 16.39], [0.832, 7.353, 14.592], [5.143, 1.76, 16.096], [1.568, 0.504, 15.669], [-0.102, 5.829, 14.886], [1.503, 9.879, 14.306], [6.459, 9.914, 16.447], [10.079, 5.957, 16.651], [8.706, 3.468, 18.2], [7.396, 3.789, 12.476], [7.953, 5.345, 13.011], [1.244, 4.745, 14.507], [2.772, 6.838, 15.945], [2.959, 4.663, 16.488], [8.486, 7.163, 16.706], [1.111, 2.203, 15.586], [2.299, 3.512, 15.297]]}, "run_times": ["melt and quench of 2 cells with the learned potential PET-MAD, 64 runs (167 atoms): 2,115 to 6,260 s each on 4 vCPUs (AMD EPYC, Intel Xeon).", "r²SCAN relaxation in VASP, 127 runs (167 atoms): 898 to 16,058 s each on 16 vCPUs (AMD EPYC, Intel Xeon).", "HSE06 single point in VASP, 4 runs (167 atoms): 1,691 to 2,529 s each on 16 vCPUs (AMD EPYC).", "r²SCAN relaxation in VASP, with no result as it passed its time limit: 24,004 s on 16 vCPUs (AMD EPYC)."]}